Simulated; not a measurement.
{"material": "Si₀.₈₁₂₅Ge₀.₁₈₇₅/Si on Si₀.₈₁₂₅Ge₀.₁₈₇₅(110)", "family": "junctions of silicon, germanium and tin", "design": {"substrate": "Si0.8125Ge0.1875", "face": "110", "first": "Si0.8125Ge0.1875", "second": "Si"}, "junction": "Si₀.₈₁₂₅Ge₀.₁₈₇₅/Si on Si₀.₈₁₂₅Ge₀.₁₈₇₅(110)", "substrate": "Si0.8125Ge0.1875", "face": "110", "method": "VASP. Each layer is strained to the substrate's lattice and relaxed in r²SCAN+rVV10. Its band edges are HSE06's, plus the shift that spin–orbit coupling gives the valence edge in r²SCAN. A superlattice of the two, relaxed in r²SCAN, lines them up. An alloy's conduction edge is the centre of its lowest unfolded valley. Its valence edge comes from the centre of its cell's three top levels, split again by the standard three-band formula, with its parents' calculated splitting under this strain and the cell's own strength of spin–orbit coupling.", "check_against_measurements": {"summary": "Against 19 measured junctions on (001), the barrier for holes missed by 0.10 eV on average, which passed narrowly. Most were measured by only one laboratory each, 17 have pure silicon as one side, and only three differ in tin, by up to 10%. The four barriers for electrons all join silicon to alloys with at most 35% germanium, so those in germanium-rich or tin alloys are unchecked, as are junctions of germanium with its tin alloys, the (110) face and the gaps.", "properties": {"barrier for holes": {"bar": "met", "least_change_taken_as_resolved": "0.2 eV"}, "barrier for electrons": {"bar": "missed, with only four measured junctions against the six needed, though those were 0.05 eV off on average", "least_change_taken_as_resolved": "0.2 eV"}}}, "limits": "The atoms are at rest and the interfaces abrupt. Each layer is taken as coherent and uniform, whether or not it could be grown so. This method's gaps are mostly too small, by up to about 0.3 eV in cubic III–V compounds, 0.5 in cubic II–VI ones and 0.9 in ZnO, so it can close a narrow gap that is really open. Against the centre of the top levels in cells of 256 atoms, in r²SCAN without spin–orbit coupling, an alloy's valence edge was mostly within 0.04 eV, but up to 0.12 too low in alloys of very unlike anions, whose highest, partly localised level lay up to 0.18 above it. The small cell also mixes the valleys, so the conduction edge can lie 0.3 eV above the cell's lowest level, and is then uncertain by about 0.1.", "definition": "A barrier is the step in energy that a carrier meets in passing from the first layer into the second, as the mean of the superlattice's two interfaces. For electrons it is the second layer's conduction edge less the first's, and for holes the first layer's valence edge less the second's.", "barriers_eV": {"HSE06": {"electrons": -0.098, "holes": 0.085}, "HSE06 with spin–orbit coupling": {"electrons": -0.098, "holes": 0.114}}, "alignment_as_calculated": "of type II, with electrons in the second layer and holes in the first, whose edges lie 0.96 eV apart, though its smaller barrier is near enough to zero for the method's error to change the type", "first_layer": {"material": "Si0.8125Ge0.1875", "cell": "one special quasirandom structure of 32 atoms", "unstrained_a_by_Vegards_law_A": 5.473, "mean_strain_in_plane_percent": 0.0, "strain_along_growth_axis_percent": -0.16, "mean_tensile_stress_in_plane_GPa": 0.2, "mean_bond_lengths_A": {"Ge–Ge": 2.431, "Si–Ge": 2.388, "Si–Si": 2.356}, "band_gap_eV": {"HSE06": 1.088, "HSE06 with spin–orbit coupling": 1.055}, "HSE06_valleys_above_conduction_edge_eV": {"Δ": [0.01, 0.01, 0.0], "X": [0.1, 0.1, 0.11], "L": [0.85, 0.84, 0.85, 0.87], "Γ": [2.09]}, "splitting_of_top_two_valence_bands_from_its_parents_under_this_strain_eV": 0.0, "small_cells_own_highest_level_above_the_valence_edge_eV": 0.007, "structure_before_relaxing": {"cell_A": [[7.74, 0.0, 0.0], [0.0, 10.946, 0.0], [0.0, 0.0, 7.74]], "symbols": ["Si", "Si", "Si", "Si", "Si", "Ge", "Ge", "Si", "Si", "Si", "Ge", "Si", "Si", "Si", "Si", "Ge", "Si", "Ge", "Si", "Si", "Si", "Si", "Si", "Si", "Si", "Si", "Si", "Si", "Si", "Si", "Si", "Ge"], "positions_A": [[0.0, 0.0, 0.968], [0.0, 1.368, 2.902], [1.935, 2.736, 2.902], [1.935, 4.105, 0.968], [0.0, 0.0, 4.837], [0.0, 1.368, 6.772], [1.935, 2.736, 6.772], [1.935, 4.105, 4.837], [0.0, 5.473, 0.968], [0.0, 6.841, 2.902], [1.935, 8.21, 2.902], [1.935, 9.578, 0.968], [0.0, 5.473, 4.837], [0.0, 6.841, 6.772], [1.935, 8.21, 6.772], [1.935, 9.578, 4.837], [3.87, 0.0, 0.968], [3.87, 1.368, 2.902], [5.805, 2.736, 2.902], [5.805, 4.105, 0.968], [3.87, 0.0, 4.837], [3.87, 1.368, 6.772], [5.805, 2.736, 6.772], [5.805, 4.105, 4.837], [3.87, 5.473, 0.968], [3.87, 6.841, 2.902], [5.805, 8.21, 2.902], [5.805, 9.578, 0.968], [3.87, 5.473, 4.837], [3.87, 6.841, 6.772], [5.805, 8.21, 6.772], [5.805, 9.578, 4.837]]}, "structure_after_relaxing": {"cell_A": [[7.74, 0.0, 0.0], [0.0, 10.946, 0.0], [0.0, 0.0, 7.728]], "symbols": ["Si", "Si", "Si", "Si", "Si", "Ge", "Ge", "Si", "Si", "Si", "Ge", "Si", "Si", "Si", "Si", "Ge", "Si", "Ge", "Si", "Si", "Si", "Si", "Si", "Si", "Si", "Si", "Si", "Si", "Si", "Si", "Si", "Ge"], "positions_A": [[-0.006, -0.021, 0.989], [-0.001, 1.38, 2.89], [1.911, 2.761, 2.895], [1.934, 4.134, 0.99], [-0.007, 0.019, 4.806], [-0.029, 1.363, 6.768], [1.96, 2.76, 6.765], [1.934, 4.135, 4.806], [-0.007, 5.467, 0.963], [-0.027, 6.818, 2.891], [1.939, 8.185, 2.873], [1.935, 9.587, 0.942], [-0.007, 5.478, 4.834], [-0.0, 6.833, 6.769], [1.931, 8.186, 6.786], [1.935, 9.592, 4.856], [3.878, -0.021, 0.942], [3.87, 1.38, 2.89], [5.828, 2.759, 2.894], [5.805, 4.109, 0.963], [3.879, 0.02, 4.852], [3.899, 1.364, 6.768], [5.782, 2.759, 6.766], [5.805, 4.11, 4.833], [3.876, 5.467, 0.971], [3.898, 6.818, 2.892], [5.801, 8.184, 2.873], [5.806, 9.562, 0.969], [3.876, 5.477, 4.826], [3.87, 6.833, 6.77], [5.809, 8.185, 6.785], [5.806, 9.562, 4.825]]}}, "second_layer": {"material": "Si", "cell": "four atoms", "unstrained_a_by_Vegards_law_A": 5.432, "mean_strain_in_plane_percent": 0.75, "strain_along_growth_axis_percent": -0.36, "mean_tensile_stress_in_plane_GPa": 1.7, "mean_bond_lengths_A": {"Si–Si": 2.361}, "band_gap_eV": {"HSE06": 1.075, "HSE06 with spin–orbit coupling": 1.071}, "HSE06_valleys_above_conduction_edge_eV": {"Δ": [-0.0, -0.0, 0.04], "X": [0.15, 0.15, 0.11], "L": [0.99, 0.99, 1.1, 1.1], "Γ": [2.1]}, "r2SCAN_splitting_of_top_two_valence_bands_eV": 0.088, "structure_before_relaxing": {"cell_A": [[3.87, 0.0, 0.0], [0.0, 5.473, 0.0], [0.0, 0.0, 3.824]], "symbols": ["Si", "Si", "Si", "Si"], "positions_A": [[0.0, 0.0, 0.956], [0.0, 1.368, 2.868], [1.935, 2.736, 2.868], [1.935, 4.105, 0.956]]}, "structure_after_relaxing": {"cell_A": [[3.87, 0.0, 0.0], [0.0, 5.473, 0.0], [0.0, 0.0, 3.827]], "symbols": ["Si", "Si", "Si", "Si"], "positions_A": [[-0.0, -0.004, 0.957], [0.0, 1.372, 2.87], [1.935, 2.733, 2.87], [1.935, 4.108, 0.957]]}}, "superlattice_before_relaxing": {"cell_A": [[7.74, 0.0, 0.0], [0.0, 10.946, 0.0], [0.0, 0.0, 30.764]], "symbols": ["Si", "Si", "Si", "Si", "Si", "Ge", "Ge", "Si", "Si", "Si", "Ge", "Si", "Si", "Si", "Si", "Ge", "Si", "Ge", "Si", "Si", "Si", "Si", "Si", "Si", "Si", "Si", "Si", "Si", "Si", "Si", "Si", "Ge", "Si", "Si", "Si", "Si", "Si", "Ge", "Ge", "Si", "Si", "Si", "Ge", "Si", "Si", "Si", "Si", "Ge", "Si", "Ge", "Si", "Si", "Si", "Si", "Si", "Si", "Si", "Si", "Si", "Si", "Si", "Si", "Si", "Ge", "Si", "Si", "Si", "Si", "Si", "Si", "Si", "Si", "Si", "Si", "Si", "Si", "Si", "Si", "Si", "Si", "Si", "Si", "Si", "Si", "Si", "Si", "Si", "Si", "Si", "Si", "Si", "Si", "Si", "Si", "Si", "Si", "Si", "Si", "Si", "Si", "Si", "Si", "Si", "Si", "Si", "Si", "Si", "Si", "Si", "Si", "Si", "Si", "Si", "Si", "Si", "Si", "Si", "Si", "Si", "Si", "Si", "Si", "Si", "Si", "Si", "Si", "Si", "Si"], "positions_A": [[7.734, 10.925, 0.989], [7.739, 1.38, 2.89], [1.911, 2.761, 2.895], [1.934, 4.134, 0.99], [7.733, 0.019, 4.806], [7.711, 1.363, 6.768], [1.96, 2.76, 6.765], [1.934, 4.135, 4.806], [7.733, 5.467, 0.963], [7.713, 6.818, 2.891], [1.939, 8.185, 2.873], [1.935, 9.587, 0.942], [7.733, 5.478, 4.834], [7.74, 6.833, 6.769], [1.931, 8.186, 6.786], [1.935, 9.592, 4.856], [3.878, 10.925, 0.942], [3.87, 1.38, 2.89], [5.828, 2.759, 2.894], [5.805, 4.109, 0.963], [3.879, 0.02, 4.852], [3.899, 1.364, 6.768], [5.782, 2.759, 6.766], [5.805, 4.11, 4.833], [3.876, 5.467, 0.971], [3.898, 6.818, 2.892], [5.801, 8.184, 2.873], [5.806, 9.562, 0.969], [3.876, 5.477, 4.826], [3.87, 6.833, 6.77], [5.809, 8.185, 6.785], [5.806, 9.562, 4.825], [7.734, 10.925, 8.717], [7.739, 1.38, 10.618], [1.911, 2.761, 10.622], [1.934, 4.134, 8.718], [7.733, 0.019, 12.534], [7.711, 1.363, 14.496], [1.96, 2.76, 14.492], [1.934, 4.135, 12.533], [7.733, 5.467, 8.69], [7.713, 6.818, 10.619], [1.939, 8.185, 10.601], [1.935, 9.587, 8.67], [7.733, 5.478, 12.562], [7.74, 6.833, 14.497], [1.931, 8.186, 14.514], [1.935, 9.592, 12.583], [3.878, 10.925, 8.67], [3.87, 1.38, 10.617], [5.828, 2.759, 10.622], [5.805, 4.109, 8.691], [3.879, 0.02, 12.579], [3.899, 1.364, 14.496], [5.782, 2.759, 14.493], [5.805, 4.11, 12.561], [3.876, 5.467, 8.698], [3.898, 6.818, 10.619], [5.801, 8.184, 10.601], [5.806, 9.562, 8.696], [3.876, 5.477, 12.554], [3.87, 6.833, 14.497], [5.809, 8.185, 14.513], [5.806, 9.562, 12.553], [0.0, 10.942, 16.412], [0.0, 1.372, 18.326], [1.935, 2.733, 18.326], [1.935, 4.108, 16.412], [0.0, 10.942, 20.239], [0.0, 1.372, 22.153], [1.935, 2.733, 22.153], [1.935, 4.108, 20.239], [0.0, 10.942, 24.066], [0.0, 1.372, 25.98], [1.935, 2.733, 25.98], [1.935, 4.108, 24.066], [0.0, 10.942, 27.894], [0.0, 1.372, 29.807], [1.935, 2.733, 29.807], [1.935, 4.108, 27.894], [0.0, 5.469, 16.412], [0.0, 6.845, 18.326], [1.935, 8.206, 18.326], [1.935, 9.581, 16.412], [0.0, 5.469, 20.239], [0.0, 6.845, 22.153], [1.935, 8.206, 22.153], [1.935, 9.581, 20.239], [0.0, 5.469, 24.066], [0.0, 6.845, 25.98], [1.935, 8.206, 25.98], [1.935, 9.581, 24.066], [0.0, 5.469, 27.894], [0.0, 6.845, 29.807], [1.935, 8.206, 29.807], [1.935, 9.581, 27.894], [3.87, 10.942, 16.412], [3.87, 1.372, 18.326], [5.805, 2.733, 18.326], [5.805, 4.108, 16.412], [3.87, 10.942, 20.239], [3.87, 1.372, 22.153], [5.805, 2.733, 22.153], [5.805, 4.108, 20.239], [3.87, 10.942, 24.066], [3.87, 1.372, 25.98], [5.805, 2.733, 25.98], [5.805, 4.108, 24.066], [3.87, 10.942, 27.894], [3.87, 1.372, 29.807], [5.805, 2.733, 29.807], [5.805, 4.108, 27.894], [3.87, 5.469, 16.412], [3.87, 6.845, 18.326], [5.805, 8.206, 18.326], [5.805, 9.581, 16.412], [3.87, 5.469, 20.239], [3.87, 6.845, 22.153], [5.805, 8.206, 22.153], [5.805, 9.581, 20.239], [3.87, 5.469, 24.066], [3.87, 6.845, 25.98], [5.805, 8.206, 25.98], [5.805, 9.581, 24.066], [3.87, 5.469, 27.894], [3.87, 6.845, 29.807], [5.805, 8.206, 29.807], [5.805, 9.581, 27.894]]}, "superlattice_after_relaxing": {"cell_A": [[7.74, 0.0, 0.0], [0.0, 10.946, 0.0], [0.0, 0.0, 30.764]], "symbols": ["Si", "Si", "Si", "Si", "Si", "Ge", "Ge", "Si", "Si", "Si", "Ge", "Si", "Si", "Si", "Si", "Ge", "Si", "Ge", "Si", "Si", "Si", "Si", "Si", "Si", "Si", "Si", "Si", "Si", "Si", "Si", "Si", "Ge", "Si", "Si", "Si", "Si", "Si", "Ge", "Ge", "Si", "Si", "Si", "Ge", "Si", "Si", "Si", "Si", "Ge", "Si", "Ge", "Si", "Si", "Si", "Si", "Si", "Si", "Si", "Si", "Si", "Si", "Si", "Si", "Si", "Ge", "Si", "Si", "Si", "Si", "Si", "Si", "Si", "Si", "Si", "Si", "Si", "Si", "Si", "Si", "Si", "Si", "Si", "Si", "Si", "Si", "Si", "Si", "Si", "Si", "Si", "Si", "Si", "Si", "Si", "Si", "Si", "Si", "Si", "Si", "Si", "Si", "Si", "Si", "Si", "Si", "Si", "Si", "Si", "Si", "Si", "Si", "Si", "Si", "Si", "Si", "Si", "Si", "Si", "Si", "Si", "Si", "Si", "Si", "Si", "Si", "Si", "Si", "Si", "Si"], "positions_A": [[7.737, 10.953, 0.965], [7.74, 1.385, 2.884], [1.91, 2.767, 2.887], [1.93, 4.11, 0.957], [7.732, 0.018, 4.795], [7.709, 1.364, 6.759], [1.96, 2.764, 6.755], [1.935, 4.143, 4.797], [7.736, 5.466, 0.956], [7.713, 6.814, 2.885], [1.937, 8.184, 2.858], [1.931, 9.597, 0.931], [7.732, 5.482, 4.831], [7.74, 6.835, 6.767], [1.931, 8.188, 6.783], [1.936, 9.59, 4.848], [3.873, 10.931, 0.942], [3.87, 1.386, 2.889], [5.829, 2.766, 2.895], [5.81, 4.103, 0.957], [3.88, 0.021, 4.847], [3.899, 1.365, 6.765], [5.781, 2.763, 6.761], [5.804, 4.115, 4.831], [3.874, 5.455, 0.96], [3.897, 6.812, 2.878], [5.803, 8.184, 2.855], [5.809, 9.578, 0.957], [3.877, 5.484, 4.821], [3.87, 6.835, 6.765], [5.808, 8.186, 6.781], [5.805, 9.558, 4.815], [7.734, 10.927, 8.71], [7.739, 1.381, 10.612], [1.91, 2.763, 10.616], [1.934, 4.136, 8.711], [7.731, 0.024, 12.53], [7.711, 1.366, 14.495], [1.961, 2.767, 14.486], [1.933, 4.139, 12.525], [7.732, 5.469, 8.686], [7.711, 6.819, 10.614], [1.939, 8.186, 10.602], [1.935, 9.589, 8.667], [7.731, 5.481, 12.556], [7.74, 6.83, 14.494], [1.933, 8.185, 14.522], [1.934, 9.594, 12.59], [3.877, 10.928, 8.668], [3.87, 1.382, 10.618], [5.829, 2.761, 10.617], [5.804, 4.111, 8.687], [3.88, 0.022, 12.582], [3.898, 1.367, 14.499], [5.78, 2.767, 14.491], [5.805, 4.11, 12.555], [3.876, 5.469, 8.692], [3.898, 6.818, 10.613], [5.801, 8.186, 10.596], [5.805, 9.564, 8.691], [3.877, 5.478, 12.545], [3.87, 6.831, 14.487], [5.807, 8.183, 14.514], [5.806, 9.562, 12.553], [-0.003, 10.914, 16.436], [-0.0, 1.366, 18.331], [1.936, 2.728, 18.332], [1.94, 4.133, 16.445], [0.0, 10.944, 20.249], [0.0, 1.372, 22.162], [1.935, 2.731, 22.162], [1.935, 4.102, 20.247], [-0.0, 10.94, 24.073], [0.0, 1.371, 25.986], [1.935, 2.732, 25.986], [1.935, 4.107, 24.074], [0.001, 10.938, 27.897], [-0.001, 1.37, 29.809], [1.935, 2.728, 29.813], [1.936, 4.106, 27.901], [-0.003, 5.47, 16.418], [-0.001, 6.847, 18.331], [1.937, 8.205, 18.34], [1.94, 9.571, 16.423], [0.0, 5.465, 20.241], [0.0, 6.842, 22.155], [1.935, 8.203, 22.157], [1.934, 9.582, 20.248], [-0.0, 5.467, 24.07], [0.0, 6.842, 25.984], [1.935, 8.203, 25.979], [1.935, 9.579, 24.068], [0.001, 5.467, 27.899], [-0.0, 6.846, 29.81], [1.934, 8.206, 29.8], [1.936, 9.579, 27.888], [3.874, 10.936, 16.412], [3.871, 1.367, 18.327], [5.805, 2.728, 18.324], [5.799, 4.115, 16.418], [3.87, 10.942, 20.244], [3.87, 1.371, 22.157], [5.805, 2.731, 22.157], [5.806, 4.103, 20.24], [3.87, 10.94, 24.069], [3.87, 1.371, 25.981], [5.805, 2.732, 25.985], [5.805, 4.107, 24.071], [3.87, 10.94, 27.892], [3.872, 1.369, 29.804], [5.806, 2.728, 29.809], [5.804, 4.109, 27.899], [3.873, 5.481, 16.423], [3.871, 6.849, 18.339], [5.804, 8.204, 18.343], [5.801, 9.564, 16.423], [3.87, 5.463, 20.244], [3.87, 6.842, 22.157], [5.805, 8.203, 22.158], [5.806, 9.584, 20.25], [3.87, 5.467, 24.072], [3.87, 6.843, 25.985], [5.805, 8.203, 25.984], [5.805, 9.579, 24.071], [3.869, 5.47, 27.902], [3.87, 6.845, 29.818], [5.807, 8.205, 29.807], [5.804, 9.58, 27.895]]}, "run_times": ["r²SCAN+rVV10 relaxation of a strained layer in VASP, 2 runs (4 to 32 atoms): 71 to 909 s each on 16 vCPUs (AMD EPYC).", "r²SCAN and HSE06 levels of a strained layer in VASP, 2 runs (4 to 32 atoms): 31 to 581 s each on 16 vCPUs (AMD EPYC).", "r²SCAN levels of a strained layer, without and with spin–orbit coupling, in VASP, 2 runs (4 to 32 atoms): 28 to 408 s each on 16 vCPUs (AMD EPYC).", "r²SCAN relaxation of the superlattice in VASP (128 atoms): 556 s on 60 vCPUs (AMD EPYC)."]}